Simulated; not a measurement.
{"formula": "Bi2Te3", "space_group": "P-3m1", "property": "one free layer's structure and bands, and the energy to peel it off the crystal", "method": {"name": "r²SCAN+rVV10, with HSE06 for the gap that is marked so", "program": "dft", "known_error": "In our tests its exfoliation energies lay within the wide scatter of measurements for three crystals and 35% under the one measurement for a fourth, the gaps of 11 monolayers were on average a fifth narrower than tunnelling spectra give on a substrate (which itself narrows them), and the ionisation energies of three dichalcogenides were within 0.15 eV of the usual values on a substrate, so that with the narrow gaps their affinities came out 0.4 to 0.6 eV too large, while wide-gap BN's ionisation energy was 1.5 eV too small. Those tests were all without HSE06."}, "notes": ["The layer's other figures leave out spin–orbit coupling.", "The shortest contact between the crystal's layers is Te–Te.", "The layer was relaxed with about 14 Å of vacuum between its images, keeping its symmetry, and wasn't tested for distortions or unstable vibrations. Its cell is converged to about 0.3% by its stress, with any steps made between relaxations in fixed cells.", "The space group and the ground state are the bulk crystal's, as are the sizes of the errors in the later notes, though their warnings about the method hold for the layer too.", "The remaining notes are on the crystal's structure and ground state.", "The ground state's two gaps alone don't show whether spin–orbit coupling has inverted the bands.", "Without spin–orbit coupling, the gap in r²SCAN+rVV10 of a compound of Pb, Bi or Po can be far wider than the real one, as it is in PbTe and Bi₂Te₃.", "With spin–orbit coupling a gap in r²SCAN+rVV10 is usually too narrow, unless the bands are inverted, so it needn't be nearer the real one than the gap without."], "caution": "Some of these results are doubtful; see the notes after them.", "structure": {"free_layer": {"layer_group_in_its_standard_setting": "p-3m1", "cell": {"a": 4.376, "b": 4.376, "gamma": 120.0}, "columns": ["element", "x", "y", "height_Å"], "atoms": [["Bi", 0.3333, 0.6667, -2.051], ["Bi", 0.6667, 0.3333, 2.051], ["Te", 0.6667, 0.3333, -3.766], ["Te", 0.0, 0.0, 0.0], ["Te", 0.3333, 0.6667, 3.766]], "relaxed_in": "r²SCAN+rVV10"}, "bulk_crystal": {"cell": {"a": 4.376, "c": 10.745}, "sites": [["Bi", "2d", "1/3", "2/3", 0.1907], ["Te", "1a", 0, 0, 0], ["Te", "2d", "1/3", "2/3", 0.6492]], "relaxed_in": "r²SCAN+rVV10", "starting_structure": "a calculated one from the Alexandria database"}}, "values": {"exfoliation_energy_meV_per_Å2": 17.4, "exfoliation_energy_meV_per_atom": 58, "exfoliation_energy_from_a_better_stacking_meV_per_Å2": 19.2, "layer_band_gap_eV": 1.29, "layer_gap_is_direct": false, "layer_least_direct_gap_eV": 1.48, "layer_valence_top_at": "a point 0.3 of the way from Γ to K", "layer_conduction_bottom_at": "Γ", "layer_band_gap_hse06_eV": 1.46, "layer_band_gap_with_spin_orbit_eV": 0.37, "layer_ionisation_energy_eV": 5.64, "layer_electron_affinity_eV": 4.36, "layer_magnetic_order": "none", "layer_thickness_between_outermost_nuclei_Å": 7.53, "layer_strain_when_freed_percent": 0.0, "layer_spacing_in_the_crystal_Å": 10.75, "shortest_contact_between_layers_Å": 4.08}, "ground_state": {"method": "r²SCAN+rVV10", "program": "dft", "energy_above_hull_meV_per_atom": 0, "magnetic_order": "none"}, "notes_on_the_results": {"notes": ["By an estimate from runs of rigid layers, the crystal would gain 1.7 meV/Å² by sliding its layers to another stacking.", "Where the edges lie is less sure than the gap, since other valleys may come close.", "In HSE06, by the DFT code, at the same positions and without spin–orbit coupling, the layer's gap is 1.46 eV, indirect by 0.24 eV. The crystal's gap in HSE06 is 1.02 eV.", "In the DFT code's r²SCAN+rVV10, the layer's gap is 0.37 eV with spin–orbit coupling and 1.29 eV without. The gaps alone don't show whether it has inverted the bands.", "The remaining notes are on the crystal's structure and ground state.", "The crystal's relaxation began in space group C2/m with 5 atoms in the primitive cell, and ended within 0.03 Å of the higher symmetry of space group P-3m1."]}, "run_times": {"this_property": ["r²SCAN+rVV10 single point, 8 runs (5 atoms): from 6 s (25 k-points, cell with vacuum) to 15 s (196 k-points) on 4 vCPUs (AMD EPYC), summing to 75 s.", "r²SCAN+rVV10 relaxation in a fixed cell, 2 runs (5 atoms, 49 k-points, cell with vacuum): 10 s (5 steps) and 12 s (4 steps) on 4 vCPUs (AMD EPYC).", "r²SCAN+rVV10 single point with band energies, 6 runs (5 atoms, 36 k-points, cell with vacuum): from 8 s (bands at 15 k-points) to 13 s (bands at 31 k-points) on 4 vCPUs (AMD EPYC), summing to 64 s.", "HSE06 single point with band energies, 2 runs (5 atoms): 15 s (72 k-points, bands at 5 k-points) and 18 s (36 k-points, bands at 3 k-points, cell with vacuum) on 16 vCPUs (AMD EPYC).", "r²SCAN+rVV10+SOC single point with band energies, 2 runs (5 atoms, 25 k-points, cell with vacuum): 6 s (with a search for the band edges over many further k-points) and 8 s (bands at 12 k-points) on 16 vCPUs (AMD EPYC).", "Together these used 23 vCPU-minutes."]}}